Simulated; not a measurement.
{"material": "amorphous SiO₂/largely crystalline HfO₂ with an oxide layer of 50% Ta and 50% W, at 3.6×10¹⁴ cations/cm²", "family": "thinner and thicker dipole layers between amorphous silica and largely crystalline hafnia", "design": {"dopant": "W", "codopant": "Ta", "share": 50, "cations": 4}, "added_cations_1e14_per_cm2": {"Ta": 1.81, "W": 1.81}, "method": "Learned potentials made this structure. NEP89 quenched the two films, and PET-MAD relaxed them, and then, with every mass set to 25 u, melted the middle of the stack at 5000 K, held it at 3200 K for 4.5 ps, cooled it to 1400 K in 9 ps and then to 100 K, and relaxed it. r²SCAN at 500 eV (PAW, Γ point, dipole correction) then relaxed it for up to 12 steps, towards 0.12 eV/Å. Atoms tagged 0 stayed where the potentials put them, and those tagged 2 moved as one body. The undoped stacks' and crystalline oxides' values were calculated beforehand in the DFT code, with the same PAW files. A threshold shift is the vacuum step of a blank, which is the same stack with a layer of HfO₂, less this stack's. The blank's layer has as many cations as this one. What HSE06 adds to the blank is taken from a blank with eight. No cell was tested for whether bonds still join the silica to the hafnia.", "check_against_measurements": "At this dose the method failed its check. With La, Al and Y, mean shifts from the blank were 0.165 V off, where predicting no shift gives 0.166, though the three came out in the measured order. From the stack with no layer, which wasn't the check's zero, they were 0.05 V off. The measured values were interpolated or scaled from other doses, and the other elements and quantities are unchecked at this one. Measured with Ta alone, in other stacks: about +0.1 V from a cap of unknown dose (Sato et al., VLSI Symposium 2008). No measured shift was compared for W.", "limits": "There is no silicon channel, gate metal or fixed charge, and the layer was put at the interface by hand. The potentials have no explicit long-range electrostatics. PET-MAD's energies favour large dipoles more than r²SCAN's do, so it probably exaggerates differences between layers. The slab's free faces can set its gap. The melt's height is fixed by an assumed volume for each oxide, which the added thickness mostly repeats.", "note": "This is one small glass. Its step scatters from glass to glass by 0.6 to 1.2 V, depending on the layer, so only the mean of many is a prediction. A state's shares are as the DFT code divides it among the atoms, and another division would give other shares.", "zero_of_the_shifts": "The blank only adds HfO₂ to HfO₂, which should shift nothing, yet its vacuum step lies 0.21 ± 0.05 V from that of the stack with no layer, for an unknown cause. So the zero of these shifts is unsure by about that much, and those from the blank were mostly more negative than the measured ones. This layer's mean shift is negative from the blank and positive from the stack with no layer, so the calculation doesn't show which way it moves a threshold.", "threshold_shift_of_all_cells_V": {"mean": -0.165, "standard_error": 0.078, "cells": 126, "mean_from_the_stack_with_no_layer": 0.047}, "r2SCAN": {"vacuum_step_hafnia_less_silica_eV": -0.417, "slab_gap_eV": 2.98, "highest_filled_state_shares": {"O": 0.95, "Si": 0.0, "Hf": 0.05, "Ta": 0.0, "W": 0.0}, "lowest_empty_state_shares": {"O": 0.38, "Si": 0.0, "Hf": 0.07, "Ta": 0.0, "W": 0.55}, "threshold_shift_V": -0.896, "largest_force_left_eV_per_angstrom": 0.355, "dopants": {"Ta": {"effective_coordination_number": 4.03, "oxygen_bond_angstrom": 1.879, "share_of_its_oxygens_on_Si": 0.25, "share_of_its_oxygens_on_Hf": 0.62}, "W": {"effective_coordination_number": 4.59, "oxygen_bond_angstrom": 1.839, "share_of_its_oxygens_on_Si": 0.1, "share_of_its_oxygens_on_Hf": 0.9}}, "Si_O_Si_bridges": 45, "oxygens_on_one_Si": 6, "O_O_bonds": 0}, "structure_from_the_learned_potentials": {"cell_angstrom": [10.5, 10.5, 28.0], "elements": "O Si O Si O O O Si Si Si Si O O O O O O O Si O O O O O O O O Si Si O O O Si Si Si Si O O O O O Si O Si Si O O Si O O O Si Si Si O O Si O O O O O O O O O O Si Si O O Si O O O O Hf O Hf O Hf O O O O O O O Hf O O O O Hf O Hf Hf Hf Hf Hf O O O O O O O O Hf Hf O O O O O O O O Hf Hf O O Hf O Hf O O Hf O Hf O Hf O O Hf O Hf O Hf Hf O Hf O O Ta W O O O O W O O Ta O O O O O", "tags": "111000110111011110001100110111010010110011110001111000000001000001000001122112111111121221121221221122221211112111222112122222222112112122121122111111111111111", "positions_angstrom": [[8.477, 4.434, 11.54], [3.204, 2.162, 12.085], [6.837, 2.8, 9.787], [8.991, 2.382, 6.228], [5.299, 9.043, 7.127], [9.316, 6.219, 5.142], [5.558, 7.816, 17.297], [8.561, 0.856, 11.547], [4.609, 7.704, 7.71], [1.925, 4.728, 11.134], [5.541, 5.631, 12.672], [2.046, 10.257, 10.295], [9.418, 9.768, 7.49], [5.205, 0.594, 17.183], [7.099, 5.416, 9.66], [2.501, 6.262, 11.0], [4.265, 5.214, 9.465], [3.86, 3.095, 8.016], [1.38, 1.75, 6.587], [6.755, 5.609, 5.135], [2.649, 3.712, 12.163], [4.358, 7.75, 9.328], [10.026, 8.776, 5.141], [5.055, 3.831, 5.876], [5.929, 4.288, 11.803], [8.639, 1.017, 9.911], [8.08, 2.36, 7.582], [3.999, 6.555, 10.357], [9.612, 5.605, 11.202], [9.448, 7.123, 11.757], [10.437, 7.407, 7.34], [7.118, 1.185, 12.148], [5.292, 5.45, 5.808], [2.692, 6.386, 6.159], [2.713, 0.921, 9.337], [8.342, 5.941, 8.768], [4.92, 6.71, 11.647], [9.708, 5.63, 9.591], [0.071, 2.704, 6.501], [8.96, 0.892, 5.524], [1.922, 4.159, 9.614], [2.005, 10.04, 11.913], [0.42, 4.827, 11.796], [9.924, 8.657, 11.356], [9.948, 10.167, 5.992], [8.339, 5.241, 7.327], [8.464, 3.611, 5.309], [7.525, 1.583, 8.888], [8.831, 9.755, 11.773], [0.737, 9.079, 12.196], [5.105, 8.854, 14.967], [4.161, 2.634, 6.494], [5.199, 0.071, 7.642], [8.218, 5.172, 5.708], [0.951, 0.298, 5.989], [2.693, 2.35, 5.822], [10.4, 7.28, 5.709], [2.547, 5.174, 7.252], [3.906, 0.121, 8.621], [10.27, 8.66, 9.773], [8.208, 7.57, 8.609], [5.4, 6.366, 7.175], [3.919, 6.022, 5.125], [6.625, 0.3, 8.35], [1.715, 1.569, 8.151], [3.378, 1.921, 10.464], [4.995, 1.237, 6.516], [9.597, 8.398, 8.34], [3.162, 4.442, 8.58], [3.12, 7.67, 7.053], [1.366, 6.71, 5.308], [7.046, 4.137, 10.656], [2.165, 4.852, 15.671], [1.809, 9.715, 22.871], [1.81, 6.217, 22.875], [4.698, 4.595, 17.223], [3.692, 3.97, 18.928], [1.807, 2.715, 22.871], [6.781, 9.548, 16.513], [10.261, 4.738, 16.932], [6.354, 2.355, 17.475], [5.539, 9.393, 19.281], [10.225, 2.81, 19.085], [5.325, 6.286, 19.295], [0.807, 1.2, 17.267], [4.214, 4.468, 20.861], [2.755, 10.248, 15.473], [9.463, 4.473, 20.86], [2.96, 7.966, 22.447], [8.308, 9.4, 17.815], [8.047, 1.435, 17.637], [9.467, 7.965, 20.862], [0.183, 7.663, 16.999], [2.956, 0.966, 22.444], [6.734, 0.968, 21.058], [1.089, 3.154, 16.642], [0.374, 9.715, 21.342], [5.624, 6.217, 21.346], [1.499, 6.206, 17.139], [9.609, 8.033, 18.587], [9.46, 0.972, 20.859], [1.489, 4.468, 21.057], [9.5, 9.719, 22.81], [9.498, 2.72, 22.811], [8.179, 6.508, 18.457], [9.502, 6.217, 22.817], [5.471, 2.86, 19.191], [9.427, 5.366, 14.02], [3.142, 0.766, 17.371], [9.354, 4.663, 18.702], [6.738, 4.468, 21.055], [6.94, 5.578, 15.742], [7.494, 4.094, 17.991], [2.999, 6.818, 18.362], [4.21, 0.967, 20.861], [7.061, 6.217, 22.874], [4.251, 9.718, 22.819], [2.078, 1.046, 12.535], [6.332, 1.757, 13.903], [8.205, 0.968, 22.443], [0.116, 9.706, 19.234], [4.251, 6.215, 22.815], [8.21, 7.966, 22.445], [1.494, 7.966, 21.055], [2.956, 4.465, 22.445], [7.058, 2.719, 22.872], [6.741, 7.966, 21.057], [5.62, 2.718, 21.345], [7.06, 9.716, 22.872], [9.743, 0.905, 18.545], [7.922, 3.029, 14.074], [5.622, 9.716, 21.346], [1.932, 4.373, 18.126], [6.969, 0.346, 15.057], [0.371, 2.718, 21.342], [7.912, 8.16, 15.367], [8.208, 4.468, 22.445], [1.485, 0.966, 21.055], [3.995, 4.039, 15.398], [0.373, 6.218, 21.345], [3.016, 2.142, 18.727], [6.472, 5.826, 17.716], [4.216, 7.973, 20.864], [4.248, 2.717, 22.814], [9.571, 3.431, 13.472], [4.368, 8.1, 18.756], [0.194, 2.889, 14.781], [0.184, 6.213, 19.189], [3.161, 9.193, 12.756], [5.706, 2.846, 15.57], [3.392, 8.862, 14.617], [6.89, 6.434, 13.105], [9.63, 1.909, 12.229], [7.989, 6.484, 14.601], [4.634, 5.205, 13.895], [2.64, 7.48, 15.407], [2.952, 2.401, 16.027], [4.447, 2.053, 13.101], [3.187, 9.354, 18.169]]}, "structure_after_r2SCAN": {"cell_angstrom": [10.5, 10.5, 28.0], "elements": "O Si O Si O O O Si Si Si Si O O O O O O O Si O O O O O O O O Si Si O O O Si Si Si Si O O O O O Si O Si Si O O Si O O O Si Si Si O O Si O O O O O O O O O O Si Si O O Si O O O O Hf O Hf O Hf O O O O O O O Hf O O O O Hf O Hf Hf Hf Hf Hf O O O O O O O O Hf Hf O O O O O O O O Hf Hf O O Hf O Hf O O Hf O Hf O Hf O O Hf O Hf O Hf Hf O Hf O O Ta W O O O O W O O Ta O O O O O", "tags": "111000110111011110001100110111010010110011110001111000000001000001000001122112111111121221121221221122221211112111222112122222222112112122121122111111111111111", "positions_angstrom": [[8.51, 4.294, 11.467], [3.077, 2.117, 12.008], [6.832, 2.765, 9.749], [8.991, 2.382, 6.228], [5.299, 9.043, 7.127], [9.316, 6.219, 5.142], [5.217, 7.32, 16.959], [8.484, 0.731, 11.426], [4.609, 7.704, 7.71], [1.95, 4.756, 11.129], [5.69, 5.547, 12.737], [1.937, 10.235, 10.191], [9.418, 9.768, 7.49], [4.81, 0.189, 16.868], [7.102, 5.386, 9.649], [2.623, 6.245, 11.052], [4.296, 5.19, 9.449], [3.86, 3.095, 8.016], [1.38, 1.75, 6.587], [6.755, 5.609, 5.135], [2.608, 3.677, 12.158], [4.408, 7.717, 9.336], [10.026, 8.776, 5.141], [5.055, 3.831, 5.876], [5.961, 4.201, 11.796], [8.675, 0.946, 9.81], [8.08, 2.36, 7.582], [4.123, 6.514, 10.395], [9.599, 5.52, 11.222], [9.432, 7.047, 11.778], [10.437, 7.407, 7.34], [6.999, 1.068, 11.911], [5.292, 5.45, 5.808], [2.692, 6.386, 6.159], [2.678, 0.886, 9.3], [8.342, 5.941, 8.768], [5.088, 6.629, 11.658], [9.691, 5.626, 9.599], [0.071, 2.704, 6.501], [8.96, 0.892, 5.524], [1.939, 4.174, 9.613], [1.884, 10.005, 11.796], [0.462, 4.835, 11.725], [9.831, 8.575, 11.337], [9.948, 10.167, 5.992], [8.339, 5.241, 7.327], [8.464, 3.611, 5.309], [7.529, 1.568, 8.87], [8.665, 9.621, 11.66], [0.597, 9.117, 12.188], [4.735, 8.413, 14.758], [4.161, 2.634, 6.494], [5.199, 0.071, 7.642], [8.218, 5.172, 5.708], [0.951, 0.298, 5.989], [2.693, 2.35, 5.822], [10.4, 7.28, 5.709], [2.547, 5.174, 7.252], [3.906, 0.121, 8.621], [10.275, 8.596, 9.775], [8.208, 7.57, 8.609], [5.4, 6.366, 7.175], [3.919, 6.022, 5.125], [6.625, 0.3, 8.35], [1.715, 1.569, 8.151], [3.33, 1.887, 10.421], [4.995, 1.237, 6.516], [9.597, 8.398, 8.34], [3.162, 4.442, 8.58], [3.12, 7.67, 7.053], [1.366, 6.71, 5.308], [7.061, 4.09, 10.632], [1.891, 4.433, 15.22], [1.399, 9.189, 22.432], [1.4, 5.691, 22.436], [4.377, 4.209, 16.766], [3.397, 3.64, 18.463], [1.398, 2.188, 22.433], [6.424, 9.234, 16.313], [9.969, 4.156, 16.596], [6.018, 1.907, 17.11], [5.218, 8.883, 18.824], [9.921, 2.288, 18.597], [4.746, 5.704, 18.865], [0.459, 0.568, 16.942], [3.804, 3.941, 20.423], [2.42, 9.834, 15.232], [9.054, 3.946, 20.422], [2.55, 7.44, 22.008], [7.97, 8.949, 17.616], [7.623, 0.828, 17.238], [9.058, 7.439, 20.423], [-0.75, 6.818, 16.259], [2.547, 0.439, 22.005], [6.325, 0.442, 20.619], [0.873, 2.593, 16.634], [-0.036, 9.189, 20.903], [5.215, 5.69, 20.907], [1.059, 5.715, 16.481], [9.156, 7.449, 18.208], [9.051, 0.445, 20.42], [1.079, 3.941, 20.618], [9.09, 9.193, 22.371], [9.088, 2.193, 22.372], [7.714, 5.974, 18.318], [9.092, 5.691, 22.378], [5.0, 2.342, 18.765], [9.508, 5.074, 13.863], [2.805, 0.32, 17.096], [8.961, 4.157, 18.296], [6.329, 3.942, 20.617], [7.16, 5.358, 15.646], [7.111, 3.592, 17.655], [2.576, 6.607, 17.585], [3.8, 0.44, 20.422], [6.651, 5.69, 22.436], [3.841, 9.192, 22.38], [1.976, 0.994, 12.445], [6.22, 1.541, 13.69], [7.796, 0.441, 22.004], [-0.233, 9.088, 18.794], [3.841, 5.688, 22.376], [7.8, 7.44, 22.007], [1.084, 7.44, 20.617], [2.547, 3.938, 22.007], [6.648, 2.193, 22.434], [6.331, 7.439, 20.618], [5.211, 2.192, 20.906], [6.65, 9.189, 22.433], [9.363, 0.287, 18.138], [7.814, 2.733, 14.047], [5.212, 9.19, 20.908], [1.658, 4.2, 17.741], [6.54, 0.049, 14.81], [-0.038, 2.191, 20.904], [7.6, 8.091, 15.136], [7.798, 3.941, 22.006], [1.076, 0.44, 20.616], [3.69, 3.589, 14.888], [-0.036, 5.692, 20.907], [2.372, 1.891, 18.236], [6.071, 5.37, 17.32], [3.806, 7.446, 20.426], [3.838, 2.19, 22.375], [9.478, 3.147, 13.486], [3.948, 7.622, 18.366], [0.046, 2.388, 14.707], [-0.207, 5.758, 18.731], [3.068, 9.09, 12.484], [5.485, 2.57, 15.293], [3.065, 8.506, 14.294], [7.093, 6.188, 13.191], [9.562, 1.729, 12.13], [8.275, 6.402, 14.717], [4.661, 5.093, 13.87], [2.115, 7.111, 14.826], [2.692, 1.986, 15.741], [4.272, 2.058, 13.08], [2.816, 9.025, 18.039]]}, "run_times": ["melt and quench of 2 cells with the learned potential PET-MAD, 64 runs (159 atoms): 2,509 to 5,052 s each on 4 vCPUs (AMD EPYC, Intel Xeon).", "r²SCAN relaxation, 128 runs (159 atoms): 104 to 680 s each on 16 vCPUs (AMD EPYC, Intel Xeon).", "HSE06 single point, 4 runs (159 atoms): 399 to 726 s each on 16 vCPUs (AMD EPYC)."]}